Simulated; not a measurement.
{"formula": "InBr3", "space_group": "C2/m", "property": "relaxed structure and ground state", "method": {"name": "MS2", "program": "VASP 6.6.1", "in_general": "The crystal is relaxed with density functional theory in VASP, a plane-wave PAW code, using MS2, a meta-GGA functional, with spin. DFT starts from a learned potential's guess (PET-MAD or PET-OMat) where that lies near the starting structure, and from the starting structure too where the guess goes far. A few collinear magnetic orders are tried wherever a moment survives, and the relaxation keeps the starting symmetry unless such an order lowers it. All this is at 0 K, for perfectly ordered crystals, without zero-point energy, spin–orbit coupling, a Hubbard U or long-range dispersion forces. VASP gives the energies, forces and stresses, and our own optimiser moves the atoms and the cell, with the stress corrected for the finite cutoff. In our tests, runs on one structure settled in states up to 0.17 eV per atom apart, and volumes were up to 8% too small."}, "structure": {"cell": {"a": 6.818, "b": 11.801, "c": 7.09, "beta": 107.86}, "sites": [["In", "4g", 0, 0.1666, 0], ["Br", "4i", 0.2177, 0, 0.2304], ["Br", "8j", 0.2495, 0.1773, 0.7708]], "relaxed_in": "MS2", "starting_structure": "a measured one from the Crystallography Open Database", "before_relaxation": {"space_group": "C2/m", "cell": {"a": 6.646, "b": 11.641, "c": 6.633, "beta": 108.99}, "sites": [["In", "4g", 0, 0.1666, 0], ["Br", "4i", 0.2309, 0, 0.2462], ["Br", "8j", 0.2466, 0.1746, 0.7579]]}}, "values": {"volume_Å3_per_atom": 33.94, "density_g_per_cm3": 4.34, "formation_energy_eV_per_atom": -0.881, "band_gap_eV": 3.26, "least_direct_gap_eV": 3.36, "magnetic_order": "none"}, "measured": ["Measured at an unlisted temperature: a = 6.646 Å, b = 11.641 Å, c = 6.633 Å and β = 108.99° (Staffel and Meyer, Zeitschrift für anorganische und allgemeine Chemie 563, 27, 1988; COD 1539511). The relaxed volume is 11.9% larger. In the measured cell, the relaxed fractional coordinates put every atom within 0.12 Å of its measured place."], "notes_on_the_results": {"notes": ["Relaxed InBr₃: space group C2/m, 8 atoms in the primitive cell, 33.94 Å³ per atom, 4.34 g/cm³", "Neighbours: In has 6 Br at 2.69 Å [InBr₆ octahedron, angles 86 to 94°]. Br1 has 2 In at 2.69 Å (94° apart). Br2 has 2 In at 2.69 Å (94° apart). The shortest In–In distance is 3.93 Å.", "The strongest bonds, judged by their lengths, form layers, and the shortest contact between those is Br–Br at 4.21 Å.", "Formation energy: −0.881 eV per atom, from tetragonal In (space group I4/mmm) and solid Br₂ (space group Cmce).", "Magnetism: no moments survive from a start with parallel spins.", "Band gap (MS2): 3.26 eV, indirect, from the zone-boundary point k = (0, 1, 0) to Γ. The least direct gap is 3.36 eV, at Γ. Here k is in the reciprocal axes of the conventional cell."]}, "run_times": {"this_calculation": ["VASP, MS2 single point (8 atoms, 3×3×3 k-mesh, spin-polarised, light settings): 6.0 min on 4 vCPUs (AMD EPYC).", "The learned potential PET-OMat, finite-difference Hessian to precondition DFT's relaxation, 2 runs (8 atoms): 8 to 17 s each on 4 vCPUs.", "VASP, MS2 relaxation, 2 runs (8 atoms): 3.9 min (3×3×3 k-mesh, 5 steps) and 4.2 min (84 k-points, 3 steps) on 16 vCPUs (AMD EPYC).", "VASP, MS2 single point with band energies (8 atoms, 32 k-points, bands at 120 k-points): 4.8 min on 16 vCPUs (AMD EPYC).", "Together these used 3.9 vCPU-hours."]}}